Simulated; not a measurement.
{"formula": "SnSe", "space_group": "Pnma", "property": "phonon spectrum", "method": {"name": "harmonic phonons by finite displacements in r²SCAN+rVV10", "program": "The DFT code for the forces and phonopy 4.13 for the interpolation, with our own scripts for the force constants and sums", "known_error": "In our tests of r²SCAN on insulators without moments, the highest optical frequency at Γ, without any longitudinal shift, was typically 1.3% from the measured one (91 crystals) and the entropy at 298 K 1.2% (62), with nine in ten within about 6 and 4%, but one soft polar mode was 30% too low."}, "notes": ["The force constants are from frozen waves at 8 distinct wavevectors, on a superlattice that is at least 8 Å across.", "The LO–TO splitting is from Born charges and ε∞ found by perturbation theory with r²SCAN.", "The sums over the modes are given whether or not the crystal survives to each temperature, and leave out anharmonicity and thermal expansion.", "An instability between the calculated wavevectors could be missed, as could a weak one to a uniform strain.", "The Debye temperature is that of a Debye spectrum with the same mean frequency, and can lie far from the usual one, which rests on the sound waves.", "The dispersion's lines are in the reciprocal axes of the conventional cell, and run from Γ up to the wave that doubles the primitive cell. A point with * is interpolated, which is least sure for the lowest branches, and can make a real mode imaginary. At ζ = 0 the longitudinal modes have their shift for that direction. On a superlattice under 10 Å across, a low mode with * can be off by half or more, as one was in our test of HfVGe. Here the interpolation may well make the lowest modes too soft.", "A negative frequency is an imaginary one.", "Wavevectors q are in the reciprocal axes of the conventional cell.", "The values leave out spin–orbit coupling."], "caution": "Some of these results are doubtful; see the notes after them.", "values": {"has_imaginary_modes": false, "highest_frequency_cm-1": 193, "optical_frequencies_at_gamma_cm-1": [35, 35, 52, 54, 58, 61, 70, 76, 77, 117, 125, 134, 136, 141, 144, 150, 151, 151, 158, 159, 193], "frequencies_at_zone_boundary_cm-1": {"q = (1/2, 0, 0)": [24, 24, 24, 24, 39, 39, 56, 56, 70, 70, 74, 74, 121, 121, 138, 138, 147, 147, 151, 151, 158, 158, 192, 192], "q = (0, 0, 1/2)": [42, 42, 51, 51, 52, 52, 56, 56, 77, 77, 87, 87, 141, 141, 144, 144, 147, 147, 159, 159, 175, 175, 188, 188], "q = (1/2, 0, 1/2)": [45, 45, 47, 47, 51, 51, 56, 56, 81, 81, 85, 85, 144, 144, 146, 146, 147, 147, 156, 156, 175, 175, 188, 188], "q = (0, 1/2, 1/2)": [49, 49, 52, 52, 60, 60, 62, 62, 79, 79, 87, 87, 123, 123, 128, 128, 143, 143, 145, 145, 151, 151, 164, 164], "q = (0, 1/2, 0)": [50, 50, 53, 53, 70, 70, 72, 72, 89, 89, 95, 95, 143, 143, 147, 147, 152, 152, 161, 161, 171, 171, 172, 172], "q = (1/2, 1/2, 0)": [51, 51, 51, 51, 71, 71, 71, 71, 93, 93, 93, 93, 146, 146, 146, 146, 155, 155, 155, 155, 173, 173, 173, 173], "q = (1/2, 1/2, 1/2)": [52, 52, 52, 52, 60, 60, 60, 60, 84, 84, 84, 84, 126, 126, 126, 126, 148, 148, 148, 148, 157, 157, 157, 157]}, "dispersion_cm-1": {"(ζ, 0, 0)": {"ζ = 0": [0, 0, 0, 35, 35, 52, 54, 58, 62, 70, 76, 77, 117, 125, 134, 141, 144, 150, 151, 151, 155, 159, 190, 193], "ζ = 1/8*": [6, 7, 11, 34, 34, 53, 53, 58, 63, 70, 76, 77, 118, 125, 135, 141, 145, 150, 151, 151, 155, 159, 191, 193], "ζ = 1/4*": [13, 13, 21, 32, 32, 50, 53, 57, 64, 71, 74, 77, 118, 124, 136, 140, 145, 149, 150, 151, 156, 159, 191, 193], "ζ = 3/8*": [18, 19, 28, 29, 31, 45, 55, 57, 67, 72, 72, 75, 120, 122, 137, 139, 146, 148, 151, 151, 158, 159, 192, 193], "ζ = 1/2": [24, 24, 24, 24, 39, 39, 56, 56, 70, 70, 74, 74, 121, 121, 138, 138, 147, 147, 151, 151, 158, 158, 192, 192]}, "(0, ζ, 0)": {"ζ = 0": [0, 0, 0, 35, 35, 52, 54, 58, 61, 70, 76, 77, 125, 134, 136, 141, 144, 150, 151, 151, 158, 159, 177, 193], "ζ = 1/8*": [-9, 18, 34, 39, 47, 48, 61, 66, 67, 70, 71, 75, 135, 136, 137, 145, 146, 150, 151, 152, 158, 159, 177, 190], "ζ = 1/4*": [9, 35, 45, 52, 60, 63, 65, 70, 71, 74, 80, 90, 136, 141, 144, 148, 150, 150, 151, 157, 159, 161, 177, 184], "ζ = 3/8*": [34, 47, 51, 55, 66, 68, 72, 72, 82, 84, 89, 99, 139, 145, 146, 147, 149, 153, 158, 158, 166, 167, 176, 177], "ζ = 1/2": [50, 50, 53, 53, 70, 70, 72, 72, 89, 89, 95, 95, 143, 143, 147, 147, 152, 152, 161, 161, 171, 171, 172, 172]}, "(0, 0, ζ)": {"ζ = 0": [0, 0, 0, 35, 35, 52, 54, 58, 61, 70, 76, 82, 117, 125, 134, 136, 141, 149, 150, 151, 158, 159, 187, 193], "ζ = 1/8*": [18, 20, 21, 37, 38, 47, 53, 57, 71, 71, 77, 77, 121, 128, 137, 137, 142, 146, 153, 155, 158, 163, 187, 192], "ζ = 1/4*": [34, 34, 37, 42, 43, 46, 54, 57, 72, 75, 79, 82, 129, 134, 139, 141, 143, 146, 155, 157, 167, 168, 187, 191], "ζ = 3/8*": [40, 42, 45, 46, 51, 53, 54, 58, 73, 79, 81, 88, 138, 140, 142, 142, 145, 148, 157, 159, 173, 173, 188, 189], "ζ = 1/2": [42, 42, 51, 51, 52, 52, 56, 56, 77, 77, 87, 87, 141, 141, 144, 144, 147, 147, 159, 159, 175, 175, 188, 188]}}, "density_of_states": {"bin_width_cm-1": 10, "percent_of_modes": [0, 1, 1, 4, 9, 8, 9, 7, 9, 2, 0, 0, 2, 8, 15, 11, 7, 4, 3, 0]}, "mean_frequency_cm-1": 107, "mean_frequency_by_element_cm-1": {"Sn": 90, "Se": 124}, "debye_temperature_of_the_mean_frequency_K": 206, "widest_gap_cm-1": 18, "branch_groups": [{"branches": 12, "range_cm-1": [0, 99], "kinetic_energy_percent": {"Sn": 68, "Se": 32}}, {"branches": 12, "range_cm-1": [117, 193], "kinetic_energy_percent": {"Se": 68, "Sn": 32}}], "zero_point_energy_meV_per_atom": 19.9, "vibrational_free_energy_meV_per_atom": {"50 K": 18, "100 K": 11, "200 K": -19, "298 K": -60, "600 K": -231, "1000 K": -517}, "vibrational_entropy_J_per_K_mol_atoms": {"50 K": 8.6, "100 K": 20.1, "200 K": 35.5, "298 K": 45.0, "600 K": 62.2, "1000 K": 74.9}, "isochoric_heat_capacity_J_per_K_mol_atoms": {"50 K": 12.7, "100 K": 20.1, "200 K": 23.5, "298 K": 24.3, "600 K": 24.8, "1000 K": 24.9}, "isochoric_specific_heat_at_298_K_J_per_g_K": 0.246, "mean_on_site_force_constant_N_per_m": {"Sn": 72, "Se": 81}, "rms_displacement_along_one_axis_at_298_K_Å": null, "rms_displacement_along_one_axis_at_0_K_Å": null, "rms_displacement_by_axis_at_298_K_Å": null}, "measured": ["Measured: Debye temperature 206 K (orthorhombic Pnma, single crystal, calorimetric, heat capacity).", "Measured: Debye temperature 189 K (polycrystal, calorimetric, T^3 term of the low-temperature heat capacity).", "Measured: Debye temperature 188 K (orthorhombic distorted rock salt, 300 K).", "Measured: heat capacity 47.44 J/(mol K) (polycrystal, 295 K, differential scanning calorimetry).", "Measured: heat capacity 51.9 J/(mol K) (α, 298.15 K, assessed from calorimetry).", "Measured: heat capacity 12.7 cal/(mol K) (orthorhombic, 300 K).", "Measured: standard entropy 86.2 J/(mol K), or 43.1 J/(K·mol of atoms) (298 K).", "Measured: standard entropy 86.2 J/(mol K) (298 K)."], "structure": {"cell": {"a": 11.528, "b": 4.121, "c": 4.576}, "sites": [["Sn", "4c", 0.1179, 0.25, 0.1161], ["Se", "4c", 0.3536, 0.25, 0.0145]], "relaxed_in": "r²SCAN+rVV10", "starting_structure": "a calculated one from the Materials Project"}, "ground_state": {"method": "r²SCAN+rVV10", "program": "dft", "energy_above_hull_meV_per_atom": 0, "magnetic_order": "none"}, "notes_on_the_results": {"notes": ["No mode is imaginary at the wavevectors that were calculated. Between them the interpolation dips to 10i cm⁻¹ in a few modes, which is probably its own error. Calculated directly at q = (0, 1/6, 0), where it gave 10i, the lowest mode is 23 cm⁻¹.", "The optical frequencies at Γ are without the shift of the longitudinal modes, which takes none above the highest.", "The zone's boundary is listed only where a wave doubles the cell. The softest mode there has 62% of its kinetic energy on Sn and 38% on Se, and moves the atoms mostly along b.", "The displacements are unsettled and may be far off, and the sums at 50 to 200 K are less sure than the rest, since they rest on the longest waves, which the interpolation makes too soft.", "The remaining notes are on the crystal's structure and ground state.", "At its size, the gap in r²SCAN+rVV10 is typically 20 to 40% too narrow, by our tests, and can be under half the real one."]}, "run_times": {"this_property": ["r²SCAN+rVV10 single point, 2 runs (8 atoms): 29 s (128 k-points) and 37 s (120 k-points) on 4 vCPUs (Intel Xeon).", "r²SCAN+rVV10 single point, 36 runs: from 30 s (8 atoms, 128 k-points) to 5.2 min (48 atoms, 20 k-points) on 16 vCPUs, summing to 56 min.", "r²SCAN DFPT permittivity and Born charges with their ground state (8 atoms, 100 k-points, 1,008-point k-mesh for the field's response in a reduced basis): 3.1 min on 16 vCPUs (Intel Xeon).", "phonopy, phonon spectrum and thermal properties from given force constants (8 atoms): 1 s on 4 vCPUs (Intel Xeon).", "phonopy, phonon density of states from given force constants (8 atoms): 1 s on 4 vCPUs (Intel Xeon).", "phonopy, phonon dispersion from given force constants (8 atoms): 2 s on 4 vCPUs (Intel Xeon).", "Together these used 16 vCPU-hours."]}}